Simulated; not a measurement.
{"formula": "Zn2MoO4(TeO3)", "space_group": "P2_1", "property": "an insulator's gap by GW with its levels iterated, and r²SCAN's screening held", "method": {"name": "evGW₀, starting from the crystal as relaxed in r²SCAN", "program": "VASP 6.6.1; our DFT code", "as_run": ["evGW₀, by VASP on top of our DFT code's G₀W₀, on the structure that r²SCAN relaxed in our DFT code, without spin–orbit coupling or phonons. The levels in G are iterated, while the orbitals and the screening stay r²SCAN's."], "by_quantity": ["band gap, least direct gap: evGW₀"], "in_general": "The quasiparticle levels are put back into the Green's function until they reproduce themselves, while the orbitals and the screening stay r²SCAN's. That suits s and p semiconductors, and fails where r²SCAN's bands are poor. Spin–orbit coupling and phonons are left out. On nine simple solids it missed measured gaps, with phonons' effect removed, by 0.1 eV on average and 0.4 at worst. Our DFT code calculates the first step and VASP the further cycles. Our own scripts extrapolate the first step in plane waves and k-points, add the cycles' change, and interpolate onto denser bands."}, "notes": ["evGW₀, by VASP on top of our DFT code's G₀W₀, on the structure that r²SCAN relaxed in our DFT code, without spin–orbit coupling or phonons. The levels in G are iterated, while the orbitals and the screening stay r²SCAN's."], "caution": "Some of these results are doubtful; see the notes after them.", "structure": {"cell": {"a": 5.163, "b": 8.43, "c": 7.267, "beta": 99.53}, "sites": [["Zn", "2a", 0.0233, 0, 0.2616], ["Zn", "2a", 0.4476, 0.176, 0.9859], ["Mo", "2a", 0.4227, 0.67, 0.4832], ["Te", "2a", 0.0141, 0.8886, 0.8574], ["O", "2a", 0.1882, 0.346, 0.954], ["O", "2a", 0.2057, 0.6972, 0.8689], ["O", "2a", 0.2212, 0.5204, 0.5522], ["O", "2a", 0.2454, 0.8484, 0.4473], ["O", "2a", 0.2522, 0.9891, 0.0487], ["O", "2a", 0.2872, 0.1935, 0.3453], ["O", "2a", 0.4966, 0.1096, 0.7337]], "relaxed_in": "r²SCAN", "starting_structure": "a measured one from the Crystallography Open Database"}, "values": {"band_gap_by_evGW₀_in_eV": 6.15, "least_direct_gap_by_evGW₀_in_eV": 6.15}, "notes_on_the_results": {"notes": ["Band gap by evGW₀: 6.15 eV, direct, at Γ. Other k-points, in another valley or along a flat band, lie so near an edge in energy that whether the gap is direct is too close to tell. Taken at face value, the valence band is 0.05 eV lower at a point near k = (0.29, 0, −0.29) than at Γ. Here k is in the reciprocal axes of the conventional cell.", "Between the two edge states r²SCAN gives a gap of 3.84 eV, one step of GW from it gives 5.78 and evGW₀ gives 6.15.", "One step keeps only the share Z of the correction, 0.77 at the top and 0.79 at the bottom, and iterating the levels restores part of the rest.", "Convergence: the first step is our DFT code's, extrapolated in its k-mesh and basis, with a remainder that is fitted to higher cutoffs in small cells. What the cycles add to it is VASP's, on 6 k-points with the screening cut off at 100 eV. The numerical error is about ±0.09 eV, its largest part from the first step's extrapolations."], "on_the_method": {"caveats": ["The numerical error is about ±0.09 eV, its largest part from the first step's extrapolations."], "uncertainty_of_the_calculation": {"band gap": "0.09 eV"}}}, "run_times": {"this_calculation": ["Our DFT code, G₀W₀@r²SCAN quasiparticle energies with their ground state, 3 runs (22 atoms): from 37 s (12 k-points, 804 bands, 100 eV screening cutoff) to 74 s (2 k-points, 3,082 bands, 260 eV screening cutoff) on 16 vCPUs (AMD EPYC), summing to 2.7 min.", "Our DFT code, G₀W₀@r²SCAN quasiparticle energies with their ground state, 3 runs (22 atoms, 2 k-points): from 36 s (804 bands, 100 eV screening cutoff) to 2.6 min (1,613 bands, 165 eV screening cutoff) on 4 vCPUs (Intel Xeon), summing to 4.5 min.", "Our DFT code, r²SCAN single point with band energies, 3 runs (22 atoms, 36 k-points): from 43 s (bands at 1 k-point) to 94 s (bands at 2 k-points) on 4 vCPUs (Intel Xeon), summing to 3.1 min.", "Our DFT code, r²SCAN+SOC single point with band energies (22 atoms, 36 k-points, with a search for the band edges over many further k-points): 3.5 min on 16 vCPUs (Intel Xeon)."]}}